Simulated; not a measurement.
{"material": "amorphous La₅₅Hf₂₇Zr₁₈ oxide", "family": "amorphous high-κ oxides", "design": {"base": "La", "second": "Hf", "second_percent": 27, "third": "Zr", "third_percent": 18, "fourth": null, "fourth_percent": 0, "nitrogen": 0}, "nominal_atomic_percent": {"Hf": 9.91, "La": 20.18, "O": 63.3, "Zr": 6.61}, "method": "The learned potential PET-MAD-S 1.6 cooled 6 melts of about 99 atoms (starting temperature 4100 to 4500 K) at 96 to 270 K/ps, with its pressure corrected to DFT's, to 45% of their starting temperature, and then to 300 K in a few ps. r²SCAN+rVV10 then relaxed each glass's atoms and volume at 0 K. Springs kept the hot anions from pairing. So fast a quench leaves more disorder than a real glass has, and the composition may really crystallise or unmix. VASP then calculated the cells in r²SCAN+rVV10 at one k-point, without spin. A cell counts as relaxed if no force is over 0.15 eV/Å. A learned potential proposes how the ions follow a strain or a field, and directions in which it slides are pinned. That can leave one cell's modulus a fifth too high. The moduli are Voigt's averages, an upper bound. Neighbours are counted within 1.32 times the cation's usual distance to its three nearest anions, and their means are over the cations. The mean bond length averages each kind of bond's median. The formation energy is from the elements' crystals and molecules, whose runs had their own cutoff and k-meshes, with no correction. The electrons' responses are plain r²SCAN's. The spectrum is of independent electrons on a finer mesh, with the empty bands raised by HSE06's shift. Tauc's line is fitted where α is 30,000 to 200,000 per cm, and no gap is given where it ends well below the cells' lowest transitions. The index is at 633 nm, from ε∞ in a finite field, with that spectrum's dispersion.", "check_against_measurements": {"summary": "Against measurements on dense films and bulk glasses of oxides and oxynitrides, this method's mean error, and its root-mean-square error in a change, were: density 1% low and 5% (45 cases); Young's modulus 18% low and 21% (29 cases); index 1% high and 3% (34 cases); dielectric constant κ 3% low and 37% (76 cases); Tauc gap 13% low and 23% (31 cases, and 1 with no value). Over amorphous materials of all sorts, they were 1% high and 2% for 50 bond lengths, and 1% high and 13% for 53 coordination numbers. No formation energy or thermal conductivity was compared.", "properties": {"density": {"bar": "met", "least_change_taken_as_resolved": "12%"}, "Young's modulus": {"bar": "missed, with an error in a change of 21% (23% among films), against a bar of 11% and 64% for predicting no change", "least_change_taken_as_resolved": "26%"}, "refractive index": {"bar": "missed, with an error in a change of 4.1% among films, against a bar of 3.5% and 19% for predicting no change", "least_change_taken_as_resolved": "7%"}, "dielectric constant κ": {"bar": "missed, with an error in a change of 37% (45% among films), against a bar of 15% and 90% for predicting no change", "least_change_taken_as_resolved": "57%"}, "Tauc gap": {"bar": "missed, with an error in a change of 23%, against a bar of 9% and 39% for predicting no change", "least_change_taken_as_resolved": "26%"}, "mean bond length": {"bar": "missed, with an error in a change of 2.7% among films, against a bar of 2% and 22% for predicting no change", "least_change_taken_as_resolved": "4%"}, "mean coordination number": {"bar": "missed, with an error in a change of 13% (15% among films), against a bar of 10% and 69% for predicting no change", "least_change_taken_as_resolved": "17%"}}}, "known_limit": "In the comparison with measurements, five of nine films with much La or Zr had a calculated κ of 1.6 to 1.8 times the measured one, though two of LaLuO₃ had a third too little. So a rise in κ that comes from adding either may not be real.", "density_g_per_cm3": {"mean": 6.84, "standard_error": 0.027, "cells": 6}, "youngs_modulus_gpa": {"mean": 100.493, "standard_error": 2.112, "cells": 6}, "refractive_index": {"mean": 2.073, "standard_error": 0.006, "cells": 4}, "static_dielectric_constant": {"mean": 23.33, "standard_error": 0.819, "cells": 4}, "tauc_gap_ev": {"mean": 5.248, "standard_error": 0.025, "cells": 4}, "mean_coordination": {"mean": 6.514, "standard_error": 0.032, "cells": 6}, "mean_bond_length_angstrom": {"mean": 2.326, "standard_error": 0.002, "cells": 6}, "formation_energy_ev_per_atom": {"mean": -3.738, "standard_error": 0.006, "cells": 6}, "reuss_lower_bound_on_youngs_modulus_gpa": 88.709, "neighbours": {"Hf": {"O": {"number": 5.915, "median_distance_angstrom": 2.089}}, "La": {"O": {"number": 6.975, "median_distance_angstrom": 2.488}}, "O": {"Hf": {"number": 0.928, "median_distance_angstrom": 2.089}, "La": {"number": 2.226, "median_distance_angstrom": 2.488}, "Zr": {"number": 0.622, "median_distance_angstrom": 2.104}}, "Zr": {"O": {"number": 6.0, "median_distance_angstrom": 2.104}}}, "spectrum": {"note": "Near and below the gap it includes the defect states that so fast a quench leaves.", "photon_energy_ev": [4.2, 4.7, 5.2, 5.7, 6.2, 6.7, 7.2, 7.7, 8.2], "epsilon_2": [0.0, 0.0, 0.03, 0.345, 1.334, 3.039, 4.531, 4.939, 4.825]}, "notes_on_the_results": {"remarks": ["1 of the 6 melts showed Bragg peaks at first, and ended amorphous only when cooled again, faster.", "HSE06's highest filled and lowest empty levels at Γ, which may be a defect's, lie 5.14, 4.86, 5.10, 5.07 eV apart in the cells. It puts the six levels on each side of the gap 1.12 eV further apart, on average, than r²SCAN does.", "Tauc's line is fitted to the cells' mean r²SCAN spectrum of independent electrons, raised by that much, where α is 30,000 to 200,000 cm⁻¹. α first reaches 10,000 cm⁻¹ at 5.45 eV and 100,000 cm⁻¹ at 6.05 eV.", "The cells' own indices are 2.067, 2.062, 2.090, 2.072, and those cells' mean density is 6.838 g/cm³."]}, "run_times": ["melt and quench on the learned potential PET-MAD-S 1.6 (with VASP's single points, to correct its pressure), 6 runs (98 to 101 atoms): 8,328 to 14,614 s each on 4 vCPUs (AMD EPYC).", "r²SCAN+rVV10 relaxation in VASP, 6 runs (98 to 101 atoms): 490 to 8,984 s each on 16 vCPUs (AMD EPYC, Intel Xeon).", "r²SCAN response to a field in VASP, 4 runs (98 to 101 atoms): 2,161 to 4,485 s each on 16 vCPUs (AMD EPYC, Intel Xeon).", "r²SCAN+rVV10 force constants in VASP, 4 runs (98 to 101 atoms): 813 to 2,324 s each on 16 vCPUs (AMD EPYC, Intel Xeon).", "r²SCAN+rVV10 elastic constants in VASP, 6 runs (98 to 101 atoms): 2,057 to 4,675 s each on 16 vCPUs (AMD EPYC, Intel Xeon).", "HSE06 levels in VASP, 4 runs (98 to 101 atoms): 388 to 651 s each on 16 vCPUs (AMD EPYC, Intel Xeon).", "r²SCAN optical spectrum in VASP, 4 runs (98 to 101 atoms): 1,028 to 1,644 s each on 16 vCPUs (AMD EPYC).", "r²SCAN response to a field in VASP (again, by damped steps, as the Born charges had missed their sum rule) (101 atoms): 3,292 s on 16 vCPUs (Intel Xeon)."]}